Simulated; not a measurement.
{"formula": "GdAlO3", "space_group": "Pm-3m", "property": "Mössbauer parameters", "of": {"nucleus": "155Gd"}, "method": {"name": "r²SCAN", "program": "dft", "known_error": "In our tests its isomer shifts missed 17 measured ones by 0.02 mm/s on average, of a range of 0.7."}, "notes": ["The parameters are for atoms at rest. Velocities are for the γ ray of 86.5 keV.", "The isomer shift is against a source in SmPd₃, from the density at the nucleus by a straight line that is fitted to the measured shifts of 17 sites. Thirteen of those sites are in closely related silicides, and none is in an oxide.", "The remaining notes are on the crystal's structure and ground state.", "The gap in r²SCAN is typically 20 to 30% too narrow, by our tests.", "r²SCAN can choose the wrong magnetic order, or give one to a crystal that really has none."], "structure": {"cell": {"a": 3.705}, "sites": [["Gd", "1a", 0, 0, 0], ["Al", "1b", 0.5, 0.5, 0.5], ["O", "3c", 0, 0.5, 0.5]], "relaxed_in": "r²SCAN", "starting_structure": "a calculated one from the Materials Project"}, "values": {"sites": {"Gd": {"isomer_shift_mm_per_s": 0.68, "quadrupole_coupling_mm_per_s": 0}}}, "ground_state": {"method": "r²SCAN", "program": "dft", "energy_above_hull_meV_per_atom": 70, "magnetic_order": "antiferromagnetic"}, "notes_on_the_results": {"notes": ["No hyperfine field is given, since in our tests at Eu and Gd its contact part was 3 to 8 times the whole measured field.", "The remaining notes are on the crystal's structure and ground state.", "The crystal lies 70 meV per atom above another structure of this formula, a measured one (COD 2014561) in space group Pnma."]}, "run_times": {"this_property": ["r²SCAN single point with electric field gradients (10 atoms, 7×7×7 k-mesh, spin-polarised): 10 s on 4 vCPUs (AMD EPYC)."]}}